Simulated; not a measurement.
{"formula": "V5O9", "space_group": "P-1", "property": "relaxed structure and ground state", "method": {"name": "PBE", "program": "dft", "in_general": "The crystal is relaxed with density functional theory in a plane-wave PAW code, using PBE, a GGA functional, with spin. DFT starts from a learned potential's guess (PET-MAD or PET-OMat) where that lies near the starting structure, and from the starting structure too where the guess goes far. A few collinear magnetic orders are tried wherever a moment survives, and the relaxation keeps the starting symmetry unless such an order lowers it. All this is at 0 K, for perfectly ordered crystals, without zero-point energy, spin–orbit coupling, a Hubbard U or long-range dispersion forces.", "caveats": ["The ground state's runs didn't search the filling of the open d or f shell, so a state of lower energy, perhaps with a gap, may have been missed."]}, "structure": {"cell": {"a": 5.51, "b": 7.055, "c": 8.402, "alpha": 69.26, "beta": 75.23, "gamma": 70.67}, "sites": [["V", "1a", 0, 0, 0], ["V", "1c", 0, 0.5, 0], ["V", "2i", 0.2836, 0.1718, 0.5809], ["V", "2i", 0.2801, 0.6746, 0.5756], ["V", "2i", 0.3429, 0.6665, 0.2027], ["V", "2i", 0.3433, 0.1606, 0.2063], ["O", "2i", 0.0273, 0.6857, 0.7594], ["O", "2i", 0.0606, 0.7064, 0.4213], ["O", "2i", 0.0907, 0.6933, 0.0774], ["O", "2i", 0.2576, 0.9651, 0.1394], ["O", "2i", 0.2857, 0.9925, 0.7999], ["O", "2i", 0.3113, 0.9701, 0.46], ["O", "2i", 0.3739, 0.3472, 0.9781], ["O", "2i", 0.4106, 0.3521, 0.3212], ["O", "2i", 0.4152, 0.3671, 0.6333]], "relaxed_in": "PBE", "starting_structure": "a measured one from the Crystallography Open Database", "before_relaxation": {"space_group": "P-1", "cell": {"a": 5.472, "b": 7.002, "c": 8.352, "alpha": 69.5, "beta": 75.09, "gamma": 71.01}, "sites": [["V", "1a", 0, 0, 0], ["V", "1c", 0, 0.5, 0], ["V", "2i", 0.2776, 0.1763, 0.5753], ["V", "2i", 0.2829, 0.6731, 0.5795], ["V", "2i", 0.3466, 0.6634, 0.203], ["V", "2i", 0.35, 0.1549, 0.208], ["O", "2i", 0.0272, 0.6879, 0.7593], ["O", "2i", 0.063, 0.7005, 0.4184], ["O", "2i", 0.085, 0.6939, 0.0793], ["O", "2i", 0.2566, 0.9657, 0.1373], ["O", "2i", 0.2822, 0.9892, 0.8004], ["O", "2i", 0.3109, 0.9667, 0.4596], ["O", "2i", 0.3743, 0.3509, 0.977], ["O", "2i", 0.4056, 0.3499, 0.3226], ["O", "2i", 0.4173, 0.3655, 0.6333]]}}, "values": {"volume_Å3_per_atom": 10.17, "density_g_per_cm3": 4.65, "formation_energy_eV_per_atom": -2.342, "band_gap_eV": 0.0, "magnetic_order": "ferromagnetic", "net_spin_moment_μB_per_formula_unit": 7.0, "largest_atomic_spin_moment_μB": 1.24}, "measured": ["Measured at an unlisted temperature: a = 5.472 Å, b = 7.002 Å, c = 8.352 Å, α = 69.50°, β = 75.09° and γ = 71.01° (Journal of Solid State Chemistry, 1991; COD 1008536). The relaxed volume is 1.8% larger. In the measured cell, the relaxed fractional coordinates put every atom within 0.06 Å of its measured place."], "notes_on_the_results": {"notes": ["Relaxed V₅O₉: space group P-1, 28 atoms in the primitive cell, 10.17 Å³ per atom, 4.65 g/cm³", "Neighbours: V1, V2, V3, V4, V5 and V6 have 6 O at 1.80 to 2.17 Å [VO₆ octahedron, uneven bonds, angles 77 to 106°]. O1, O2, O3, O4, O5 and O7 have 3 V at 1.80 to 2.12 Å. O6 and O9 have 4 V at 1.97 to 2.13 Å. O8 has 4 V (2 at 2.03, 1 at 2.08 and 1 at 2.17 Å). The shortest V–V distance is 2.79 Å.", "Formation energy: −2.342 eV per atom, from bcc V (space group Im-3m) and O₂ molecules.", "Magnetism: ferromagnetic, with a net moment of 7.00 μB per formula unit (μ₀M = 0.573 T). The moments within atomic spheres, whose radii are about 0.4 of each atom's shortest bond and so grow with it, are V1 1.21, V2 1.24, V3 0.94, V4 1.04, V5 1.08, V6 1.18, O1 −0.08, O2 −0.07, O3 −0.06, O4 −0.08, O5 −0.06, O7 −0.07 μB.", "This is the lowest state found from 47 collinear starts. On the structure relaxed from parallel spins, rougher runs with fewer k-points give the states these energies in meV per V, by the share of pairs that are opposed: parallel, 0; parallel (0.7 to 1.2 μB on only 9/10 of the V), +28; all of V3–V4 at 2.79 Å, none of V2–V6 at 2.84 Å, none of V3–V6 at 2.94 Å, none of V4–V5 at 3.01 Å, all of V3–V4 at 3.38 Å, none of V2–V4 at 3.46 Å and none of V4–V6 at 3.49 Å, +29. With each relaxed and with the full k-points, the best other state lies 24 meV per V higher. The list leaves out further states, from +38 up.", "Band gap (PBE): none, so it is a metal. The density of states at the Fermi level, averaged over about 0.1 eV, is 0.45 per eV per atom. Its spin polarisation is 100%, in favour of the majority spin. It is a half-metal: the minority spin has a gap of 2.71 eV, with the Fermi level 2.47 eV above the gap's lower edge."]}, "run_times": {"this_calculation": ["The learned potential PET-OMat, first guess at the structure, which DFT may not use (28 atoms): 11 s on 4 vCPUs (AMD EPYC).", "PBE single point, 36 runs: from 5 s (28 atoms, 72 k-points, light settings) to 5.8 min (56 atoms, 189 k-points, spin-polarised) on 16 vCPUs, summing to 27 min.", "PBE relaxation, 4 runs (spin-polarised): from 69 s (28 atoms, 140 k-points, 7 steps) to 2.9 min (56 atoms, 80 k-points, 7 steps) on 16 vCPUs, summing to 8.2 min.", "PBE single point, 20 runs (spin-polarised, light settings): from 31 s (28 atoms, 72 k-points) to 15 min (56 atoms, 40 k-points) on 16 vCPUs, summing to 72 min.", "PBE single point, 2 runs (56 atoms, 48 k-points, spin-polarised, light settings): 5.7 to 6.8 min each on 32 vCPUs (AMD EPYC).", "PBE single point, with its SCF unconverged, 2 runs (56 atoms, 48 k-points, spin-polarised, light settings): 4.5 to 4.8 min each on 16 vCPUs (AMD EPYC).", "PBE relaxation (56 atoms, 80 k-points, spin-polarised, 16 steps): 17 min on 16 vCPUs (AMD EPYC).", "PBE single point with band energies, 3 runs (28 atoms, 378 k-points, spin-polarised): from 68 s (bands at 202 k-points) to 2.7 min (bands at 45 k-points) on 16 vCPUs, summing to 5.2 min.", "Together these used 44 vCPU-hours."]}}